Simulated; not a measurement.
{"formula": "Ca5Mg2Ga", "space_group": "Pbam", "property": "relaxed structure and formation energy", "method": {"name": "r²SCAN", "program": "dft", "known_error": "On alloys and other crystals with few anions or none in our tests, it missed measured formation enthalpies by 0.05 eV per atom and volumes by 1.5% on average. Its competing phases and elements may have used any of our builds. Put on one zero, their energies agreed within 0.13 meV per atom in nine of ten, but about one magnetic run in fifty ended in another state."}, "notes": ["A learned potential took the relaxation's first steps, and DFT finished it. No distortion of lower symmetry was looked for, except any that an order of spins or orbitals brings, so the crystal may be unstable against one.", "The hull is built from a list of measured and predicted phases of these elements, in the same method. Most of those were relaxed by a learned potential and then loosely by DFT, which in a few left the potential's cell as it was.", "The states at the Fermi level are averaged over about 0.1 eV.", "A label such as Ca1 counts that element's sites, in the structure's order.", "The formation energy is relative to fcc Ca, hcp Mg and α-Ga.", "Our list of phases has no other structure of this formula, so none was compared."], "structure": {"cell": {"a": 7.062, "b": 13.528, "c": 5.39}, "sites": [["Ca", "2a", 0, 0, 0], ["Ca", "4g", 0.1113, 0.2801, 0], ["Ca", "4h", 0.1635, 0.5977, 0.5], ["Mg", "4h", 0.1416, 0.8603, 0.5], ["Ga", "2c", 0, 0.5, 0]], "relaxed_in": "r²SCAN", "before_relaxation": {"source": "a calculated one from the Alexandria database", "space_group": "Pbam", "cell": {"a": 7.036, "b": 13.546, "c": 5.385}, "sites": [["Ca", "2a", 0, 0, 0], ["Ca", "4g", 0.1106, 0.2782, 0], ["Ca", "4h", 0.1644, 0.5988, 0.5], ["Mg", "4h", 0.1444, 0.8608, 0.5], ["Ga", "2c", 0, 0.5, 0]]}}, "values": {"formation_energy_eV_per_atom": -0.151, "energy_above_hull_meV_per_atom": 59, "cohesive_energy_eV_per_atom": 2.24, "band_gap_eV": 0.0, "states_at_fermi_level_per_eV_per_atom": 0.74, "unenhanced_sommerfeld_coefficient_mJ_per_K2_per_mol_of_atoms": 1.75, "density_g_per_cm3": 2.06, "volume_Å3_per_atom": 32.19, "magnetic_order": "none", "dimensions_of_bonding": 3, "is_polar": false, "nearest_neighbours_Å": {"Ca–Ga": 3.08, "Ca–Mg": 3.39}, "neighbours": {"Ca1": "4 Mg at 3.44 Å, 2 Ga at 3.53 Å and 8 Ca (4 at 3.83, 2 at 3.87 and 2 at 4.05 Å)", "Ca2": "1 Ga at 3.08 Å, 4 Mg (2 at 3.39 and 2 at 3.75 Å) and 8 Ca at 3.62 to 4.05 Å", "Ca3": "2 Ga at 3.22 Å, 4 Mg at 3.42 to 3.73 Å and 7 Ca at 3.51 to 3.98 Å", "Mg": "10 Ca at 3.39 to 3.75 Å", "Ga": "8 Ca (2 at 3.08, 4 at 3.22 and 2 at 3.53 Å) [cube]"}, "lowest_mixture_of_other_formulas": [{"formula": "Ca28Ga11", "space_group": "Imm2", "share_of_atoms": 0.443, "formation_energy_eV_per_atom": -0.362, "structure_is_from": "the Materials Project"}, {"formula": "CaMg2", "space_group": "P6_3/mmc", "share_of_atoms": 0.375, "formation_energy_eV_per_atom": -0.131, "structure_is_from": "the Materials Project"}, {"formula": "Ca", "share_of_atoms": 0.182}], "energy_above_that_mixture_meV_per_atom": 59}, "notes_on_the_results": {"notes": ["No lower state came from starting with parallel or opposed spins."]}, "run_times": {"relaxation_and_ground_state": ["The learned potential PET-MAD, first guess at the structure, which DFT may not use (16 atoms): 12 s on 4 vCPUs (AMD EPYC).", "r²SCAN single point, 3 runs (16 atoms): from 18 s (60 k-points, light settings) to 48 s (24 k-points, spin-polarised) on 4 vCPUs (AMD EPYC), summing to 84 s.", "r²SCAN single point, 8 runs: from 11 s (16 atoms, 60 k-points, spin-polarised, light settings) to 32 s (32 atoms, 32 k-points, spin-polarised, light settings) on 16 vCPUs (AMD EPYC), summing to 2.4 min.", "r²SCAN relaxation (16 atoms, 80 k-points, 5 steps): 17 s on 16 vCPUs (AMD EPYC).", "r²SCAN single point with band energies (16 atoms, 80 k-points, bands at 100 k-points): 17 s on 16 vCPUs (AMD EPYC).", "Together these used 54 vCPU-minutes."]}}